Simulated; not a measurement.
{"formula": "Co4Nb2O9", "space_group": "P-3c1", "property": "relaxed structure and ground state", "method": {"name": "r²SCAN0", "program": "dft", "in_general": "The crystal is relaxed with density functional theory in a plane-wave PAW code, using r²SCAN0, a hybrid of r²SCAN with a quarter of exact exchange, with spin. DFT starts from a learned potential's guess (PET-MAD or PET-OMat) where that lies near the starting structure, and from the starting structure too where the guess goes far. A few collinear magnetic orders are tried wherever a moment survives, and the relaxation keeps the starting symmetry unless such an order lowers it. All this is at 0 K, for perfectly ordered crystals, without zero-point energy, spin–orbit coupling, a Hubbard U or long-range dispersion forces. Here r²SCAN relaxes each crystal first and searches its magnetic orders. r²SCAN0 then relaxes it again on a coarser k-mesh, and its energy is corrected to the usual mesh by the change that r²SCAN shows between the two. In HSE06, where we tested it, that leaves an error of about 2 meV per atom in an insulator, and up to 20 in a metal. Where both functionals give a crystal no moments and a gap of over 0.15 eV, and r²SCAN shows that the coarser mesh displaces its structure, that is corrected in the same way.", "caveats": ["The hcp Co that was compared keeps the crystal's symmetry. In our tests in HSE06, a state of its d orbitals with lower symmetry lay up to 0.11 eV per atom below that, though still above fcc Co."]}, "notes": ["The hcp Co that was compared keeps the crystal's symmetry. In our tests in HSE06, a state of its d orbitals with lower symmetry lay up to 0.11 eV per atom below that, though still above fcc Co."], "values": {"volume_Å3_per_atom": 10.74, "density_g_per_cm3": 5.83, "formation_energy_eV_per_atom": -2.377, "band_gap_eV": 4.64, "least_direct_gap_eV": 4.68, "magnetic_order": "antiferromagnetic", "net_spin_moment_μB_per_formula_unit": 0.0, "largest_atomic_spin_moment_μB": 2.65}, "structure": {"cell": {"a": 5.154, "c": 14.013}, "sites": [["Co", "4d", "1/3", "2/3", 0.0157], ["Co", "4d", "1/3", "2/3", 0.3055], ["Nb", "4c", 0, 0, 0.1416], ["O", "6f", 0.2864, 0, 0.25], ["O", "12g", 0.0237, 0.3415, 0.9155]], "relaxed_in": "r²SCAN0", "starting_structure": "a measured one from the Crystallography Open Database", "before_relaxation": {"space_group": "P-3c1", "cell": {"a": 5.174, "c": 14.146}, "sites": [["Co", "4d", "1/3", "2/3", 0.0138], ["Co", "4d", "1/3", "2/3", 0.307], ["Nb", "4c", 0, 0, 0.1422], ["O", "6f", 0.2876, 0, 0.25], ["O", "12g", 0.0235, 0.3414, 0.9153]]}}, "measured": ["Measured at 297 K: a = 5.174 Å and c = 14.146 Å (Acta Crystallographica E, 2006; COD 2208889). The relaxed volume is 1.7% smaller. In the measured cell, the relaxed fractional coordinates put every atom within 0.03 Å of its measured place."], "notes_on_the_results": {"notes": ["Relaxed Co₄Nb₂O₉: space group P-3c1, 30 atoms in the primitive cell, 10.74 Å³ per atom, 5.83 g/cm³", "Neighbours: Co1 has 6 O (3 at 2.06 and 3 at 2.16 Å) [CoO₆ octahedron, angles 82 to 100°]. Co2 has 6 O (3 at 2.01 and 3 at 2.25 Å) [CoO₆ octahedron, uneven bonds, angles 78 to 106°]. Nb has 6 O (3 at 1.88 and 3 at 2.12 Å) [NbO₆ octahedron, uneven bonds, angles 74 to 103°]. O1 has 2 Co at 2.01 Å and 2 Nb at 2.12 Å. O2 has 1 Nb at 1.88 Å and 3 Co (1 at 2.06, 1 at 2.16 and 1 at 2.25 Å). The shortest Co–Co distance is 2.95 Å, Nb–Nb 3.04 Å and Co–Nb 3.07 Å.", "Formation energy: −2.377 eV per atom, from hcp Co (space group P6_3/mmc, antiferromagnetic in the lowest state that our search found in r²SCAN0, unlike the real metal), bcc Nb (space group Im-3m) and O₂ molecules.", "Magnetism: antiferromagnetic, with no net moment. Spins are parallel out to 3.01 Å, and opposed in all of the Co2–Co2 pairs at 3.36 Å and in none of the Co1–Co2 pairs at 3.89 Å. The spins form (001) layers 1.6 to 2.7 Å apart, three up and three down. The moments within atomic spheres, whose radii are about 0.4 of each atom's shortest bond and so grow with it, are Co1 ±2.65, Co2 ±2.61, O2 ±0.07 μB. r²SCAN searched the magnetic orders from 53 collinear starts, and its best with opposed spins was then relaxed in r²SCAN0, as were parallel spins. In r²SCAN0 it lies 1.3 meV per Co below them. In r²SCAN itself, the best order with opposed spins lies 2.7 meV per Co below parallel spins.", "r²SCAN had relaxed the crystal to 10.76 Å³ per atom.", "Band gap (r²SCAN0): 4.64 eV, indirect, from K to Γ. The least direct gap is 4.68 eV, at Γ. On this structure r²SCAN's gap is 0.98 eV, and direct, at A."]}, "run_times": {"this_calculation": ["The learned potential PET-OMat, first guess at the structure, which DFT may not use (30 atoms): 7 s on 4 vCPUs (Intel Xeon).", "r²SCAN single point, 13 runs (30 atoms): from 15 s (36 k-points, spin-polarised) to 51 s (50 k-points, spin-polarised, light settings) on 4 vCPUs, summing to 6.3 min.", "r²SCAN single point, 45 runs (spin-polarised): from 6 s (30 atoms, 50 k-points, light settings) to 64 s (60 atoms, 36 k-points, light settings) on 16 vCPUs, summing to 15 min.", "r²SCAN relaxation (30 atoms, 72 k-points, spin-polarised, 7 steps): 40 s on 16 vCPUs (AMD EPYC).", "r²SCAN single point, 5 runs (30 atoms, 50 k-points, spin-polarised, light settings): 21 to 65 s each on 16 vCPUs (AMD EPYC), summing to 3.0 min.", "r²SCAN0 single point, 2 runs (30 atoms, 36 k-points, spin-polarised): 40 to 54 s each on 32 vCPUs (AMD EPYC).", "r²SCAN0 single point (30 atoms, 36 k-points, spin-polarised): 66 s on 16 vCPUs (AMD EPYC).", "PBEsol+U single point, 4 runs (30 atoms, 9 k-points, spin-polarised): 6 to 7 s each on 4 vCPUs (AMD EPYC), summing to 27 s.", "PBEsol+U search for the lowest filling of the orbitals, 2 runs (30 atoms, 9 k-points, spin-polarised, light settings): 1.9 to 2.1 min each on 4 vCPUs (AMD EPYC).", "r²SCAN0 single point, 2 runs (30 atoms, 36 k-points, spin-polarised): 1.8 to 3.3 min each on 32 vCPUs (AMD EPYC).", "r²SCAN0 relaxation, 2 runs (30 atoms, 36 k-points, spin-polarised, 6 steps): 2.0 to 2.1 min each on 32 vCPUs (AMD EPYC).", "r²SCAN single point with band energies, 2 runs (30 atoms, 144 k-points, spin-polarised): 27 s (bands at 8 k-points) and 41 s (bands at 79 k-points) on 16 vCPUs (Intel Xeon).", "r²SCAN0 single point with band energies (30 atoms, 36 k-points, bands at 3 k-points, spin-polarised): 1.7 min on 16 vCPUs (AMD EPYC).", "Together these used 12 vCPU-hours."]}}